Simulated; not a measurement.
{"formula": "LaMgCo2Ge2", "space_group": "P4mm", "property": "magnetic ordering temperature, exchange couplings and magnons", "method": {"name": "r²SCAN linear response, with a classical Monte Carlo", "program": "The DFT code and UppASD 6.0.2"}, "notes": ["These values belong to the calculated collinear order, which may well not be the real one, and another order would have others.", "The spins are turned slightly, with all the electrons free to relax, and the energy is mapped on E = −Σ J e·e over pairs of unit vectors, so a positive J favours parallel spins.", "The model leaves out anisotropy, which can hold a collinear order against a small gain.", "The Curie–Weiss temperature is much rougher than an ordering temperature, and can have the wrong sign where couplings compete.", "A coupling's neighbours are the number of such pairs that an atom of its first site has, on average.", "The remaining notes are on the crystal's structure and ground state.", "r²SCAN puts the magnetic metals Cr, Fe and Co too low in energy beside many of their compounds, so one that has been made can seem unstable, most of all where that element is among its competing phases.", "r²SCAN can give a metal moments that are too large, or that the real one lacks, and can choose the wrong order."], "caution": "Some of these results are doubtful; see the notes after them.", "structure": {"cell": {"a": 4.171, "c": 6.401}, "sites": [["La", "1a", 0, 0, 0], ["Mg", "1b", 0.5, 0.5, 0.3741], ["Co", "2c", 0.5, 0, 0.651], ["Ge", "1a", 0, 0, 0.4817], ["Ge", "1b", 0.5, 0.5, 0.8409]], "relaxed_in": "r²SCAN", "starting_structure": "a calculated one from the Open Quantum Materials Database"}, "values": {"curie_temperature_K": null, "mean_field_temperature_K": null, "curie_weiss_temperature_K": 174, "model_keeps_the_order": false, "magnon_bandwidth_meV": null, "mean_spins_with_what_they_induce_μB": {"Co": 0.96}, "chief_couplings": [{"pair": "Co–Co", "distance_Å": 2.95, "neighbours": 4, "J_meV": 14.6}, {"pair": "Co–Co", "distance_Å": 4.17, "neighbours": 4, "J_meV": -10.9}, {"pair": "Co–Co", "distance_Å": 5.9, "neighbours": 4, "J_meV": 2.7}, {"pair": "Co–Co", "distance_Å": 6.4, "neighbours": 2, "J_meV": 1.9}, {"pair": "Co–Co", "distance_Å": 7.64, "neighbours": 4, "J_meV": -1.0}, {"pair": "Co–Co", "distance_Å": 7.64, "neighbours": 4, "J_meV": -0.5}, {"pair": "Co–Co", "distance_Å": 8.34, "neighbours": 4, "J_meV": 1.2}, {"pair": "Co–Co", "distance_Å": 8.7, "neighbours": 8, "J_meV": 0.7}]}, "ground_state": {"method": "r²SCAN", "program": "dft", "energy_above_hull_meV_per_atom": 100, "magnetic_order": "ferromagnetic"}, "notes_on_the_results": {"notes": ["In this calculation it is a metal.", "All of one atom's couplings add up to: Co +44.9 meV. The model fades them out between 12 and 24 Å, and each sum is of the faded ones, though the chief couplings are given whole. Couplings that aren't listed change these sums markedly.", "Cooled in UppASD, the model ends in another collinear order, 15 meV per spin below this order. That gain is 39.4% of the cooled state's energy. In that state the Co–Co pairs at 2.95 Å that are parallel in this order have a mean cosine of 0.00, and the Co–Co pairs at 4.17 Å that are parallel in this order have a mean cosine of −1.00.", "In a classical Monte Carlo (UppASD) the cooled state orders at 209 K, against 287 K in mean field. Since that state isn't the collinear order that was calculated, neither of its temperatures is given as a value. Couplings from small turns may not hold so far from the calculated order, so they suggest only that turning some spins would lower it. Moments this small change their size as they turn, which the model leaves out, so the temperatures may be wrong by a factor of two or more.", "The response is on a k-mesh of 864 points, with a smearing of 0.1 eV.", "A metal's distant couplings converge slowly. In our test on 142 metals of up to 16 atoms, by the force theorem, a k-mesh 1.5 times as fine, with the couplings faded out by 36 Å, changed the mean-field temperature by a median 1%. It changed those stiffnesses and magnon speeds that we would give as values by a median 3%, and one in ten by over 14%, and it reversed the order's stability against small turns in 9 of the metals."]}, "run_times": {"this_property": ["r²SCAN single point (6 atoms, 150 k-points, spin-polarised, light settings): 9 s on 4 vCPUs (AMD EPYC).", "r²SCAN single point with exchange couplings (6 atoms, 864 k-points, spin-polarised): 11 min on 8 vCPUs (Intel Xeon).", "UppASD, classical Heisenberg Monte Carlo temperature scan with the model's ground state (2 spins and 1,026 couplings per cell, supercells of some thousands of spins): 9.0 min on 2 vCPUs (AMD EPYC).", "Together these used 1.8 vCPU-hours."]}}